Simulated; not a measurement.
{"conductor": "PtAl (B20)", "space_group": "P2_13 (198)", "shape": "a free-standing wire along [111]", "atoms_in_the_bare_cut's_repeat": "Al13Pt13", "nominal_diameter_nm_at_r²SCAN's_lattice": 0.75, "series": ["The wires of PtAl (B20) along [111]", "Conductors' bare wires of about 0.8 nm in diameter"], "about": "The ballistic conductance counts the channels that are open along the current, with the atoms at rest. It's the most that this perfect periodic structure could pass, with ideal contacts, and isn't a resistivity: a real line conducts far less once it's longer than a mean free path, and roughness can scatter its surface's states most.", "method": "Plane-wave PAW DFT in VASP, in r²SCAN, PBEsol, RPBE and PBEsol+SOC, at 450 eV, with the datasets Al and Pt, about 11 Å of vacuum and no dipole correction. The structure is r²SCAN's, and in PBEsol and RPBE it's scaled evenly to that method's own bulk volume, without being relaxed again. PBEsol+SOC adds spin–orbit coupling to PBEsol's converged potential, without further self-consistency. The self-consistent run, which gives the work function, has a Gaussian smearing of 0.06 eV, and k-points that span 60 Å or more. In its fixed potential we took the bands and their slopes at 30 k-points in r²SCAN, on a mesh that is 3 times as fine near the Fermi level. Our own script then continued each level linearly across its cell of that mesh, found the chemical potential at 300 K, and averaged the number of open channels over the electrons' energies. The bulk's values are calculated likewise, along the same direction. The nominal diameter and cross-section are those of a cylinder that holds the conductor's atoms at the bulk's mean volume for an atom. The excess energy is at 0 K, over as much of the bulk crystal as its atoms make. 1 fΩ m² is 10⁻¹⁵ Ω m², and one quantum is 77.5 µS.", "structure_found_by": "Of the round cuts of about this diameter through the crystal, we took the one that breaks the fewest bonds for its girth and keeps near the formula, by a count of bonds and not by DFT. It keeps r²SCAN's bulk lattice along its axis, in the shortest repeat. PBEsol relaxed all its atoms, both as cut and from a shaken start with no symmetry. The shaken one ended no lower, to within 8 meV, so r²SCAN then relaxed the other. Longer repeats and other packings weren't searched, so it needn't be the lowest form, and a real wire might reconstruct or break up. r²SCAN's relaxation has 0.1 eV of smearing, and k-points that span 40 Å or more. With those it also tried a start with parallel moments and one with mixed signs. No moment of 0.1 μB stayed that lowers the cell by 3 meV, so the final runs start with no spin. r²SCAN was also searched again with its final run's settings, from parallel and mixed moments, and the lowest settled state is taken if it's over 3 meV lower, in that method alone and with no further relaxation.", "tests": "Our sums gave free electrons' exact conductance within 1% in one, two and three dimensions, but they can miscount at a node or a small gap, usually upwards, unless the mesh there is very fine. Several metals' bulk conductances are within about 1% of those that a second code, our DFT code, gave by another method, and CoSi's and CuAl2's within 3%. A finer mesh moved most tested bulks' by at most about 1%. In six wires, of Cu, Ru, Mo, NiAl, CoSi and NbAs, a cutoff of 600 eV, 5 Å more vacuum or denser k-points in the self-consistent run moved r²SCAN's conductance by at most 1.3%, its excess energy by 0.2% and its work function by 0.09 eV (2%). Two other settings matter more. ", "lab_check": "The conductance hasn't been checked against measurements. The work functions missed our check, on 24 clean faces of ten elements, in films of 1.5 nm or more, against Derry, Kern and Worth's recommended values (as arXiv:1902.07811 quotes them). On average r²SCAN's were 0.28 eV (5.9%) off, PBEsol's 0.20 eV (4.2%) and RPBE's 0.41 eV (8.7%), mostly too low, where our mark was 5%. Their changes between faces were 38 to 43% off, against a mark of 35%, though about 89% had the right sign.", "doubts": ["Some of these results are doubtful; see the notes after them."], "results": {"r²SCAN": {"ballistic_conductance_along": {"[111]": {"in_quanta_of_2e2_over_h": 2.15, "per_area_of_the_cross_section_per_fOhm_m2": 0.373, "the_bulk's_per_fOhm_m2": 0.202, "over_the_bulk's": 1.85, "quanta_with_the_chemical_potential_shifted_by_eV": {"-0.2": 1.09, "-0.1": 0.729, "+0.1": 1.83, "+0.2": 1.92}, "conductivity_over_the_bulk's_if_all_states_had_one_lifetime": 1.14}}, "density_of_states_at_the_chemical_potential_per_eV_and_atom_of_the_conductor": 0.373, "the_bulk's_density_of_states": 0.136, "work_function_eV": 4.48, "excess_energy_eV_per_atom": 1.004, "excess_energy_per_nominal_surface_J_m2": 2.09}, "PBEsol": {"lengths_scaled_by": 0.9981, "ballistic_conductance_along": {"[111]": {"in_quanta_of_2e2_over_h": 1.99, "per_area_of_the_cross_section_per_fOhm_m2": 0.346, "the_bulk's_per_fOhm_m2": 0.208, "over_the_bulk's": 1.66, "quanta_with_the_chemical_potential_shifted_by_eV": {"-0.2": 1.44, "-0.1": 0.76, "+0.1": 1.92, "+0.2": 1.87}, "conductivity_over_the_bulk's_if_all_states_had_one_lifetime": 0.999}}, "density_of_states_at_the_chemical_potential_per_eV_and_atom_of_the_conductor": 0.393, "the_bulk's_density_of_states": 0.149, "work_function_eV": 4.51, "excess_energy_eV_per_atom": 1.052, "excess_energy_per_nominal_surface_J_m2": 2.2}, "RPBE": {"lengths_scaled_by": 1.0133, "ballistic_conductance_along": {"[111]": {"in_quanta_of_2e2_over_h": 2.21, "per_area_of_the_cross_section_per_fOhm_m2": 0.373, "the_bulk's_per_fOhm_m2": 0.233, "over_the_bulk's": 1.6, "quanta_with_the_chemical_potential_shifted_by_eV": {"-0.2": 1.62, "-0.1": 0.801, "+0.1": 2.2, "+0.2": 2.22}, "conductivity_over_the_bulk's_if_all_states_had_one_lifetime": 1.08}}, "density_of_states_at_the_chemical_potential_per_eV_and_atom_of_the_conductor": 0.409, "the_bulk's_density_of_states": 0.185, "work_function_eV": 4.34, "excess_energy_eV_per_atom": 0.828, "excess_energy_per_nominal_surface_J_m2": 1.68}, "PBEsol+SOC": {"lengths_scaled_by": 0.9981, "ballistic_conductance_along": {"[111]": {"in_quanta_of_2e2_over_h": 1.82, "per_area_of_the_cross_section_per_fOhm_m2": 0.317, "the_bulk's_per_fOhm_m2": 0.202, "over_the_bulk's": 1.57, "quanta_with_the_chemical_potential_shifted_by_eV": {"-0.2": 1.52, "-0.1": 0.638, "+0.1": 1.82, "+0.2": 1.81}, "conductivity_over_the_bulk's_if_all_states_had_one_lifetime": 1.03}}, "density_of_states_at_the_chemical_potential_per_eV_and_atom_of_the_conductor": 0.4, "the_bulk's_density_of_states": 0.167}}, "agreement_on_the_conductance_per_area": {"[111]": {"range_across_methods_as_percent_of_their_mean": 16, "it_is": "above the bulk's in every method"}}, "inside_the_wire": {"about": "In r²SCAN. The shares of the conductance along [111] weigh each state by its projections on the atoms' spheres, which favour d orbitals.", "a_bond_joins_atoms_of_the_ideal_cut_within_A": 3.12, "percent_of_the_bulk's_bonds_lost": 37, "mean_change_in_a_bond's_length_percent": 3.7, "widest_distance_across_between_nuclei_A": 6.7, "percent_of_atoms_that_lost_a_bond": 96, "percent_of_the_conductance_on_those": 99}, "structure_in_r²SCAN": {"repeat_A": [[8.4479, 0.0, 0.0]], "currents'_directions": {"[111]": [1.0, 0.0, 0.0]}, "atoms_A": [["Al", 0.416, 4.513, 8.396], ["Al", 6.17, 5.368, 8.546], ["Al", 3.19, 3.924, 8.341], ["Pt", 2.2, 6.148, 7.416], ["Al", 4.764, 4.391, 5.41], ["Pt", 7.107, 4.054, 6.377], ["Pt", 4.395, 1.781, 8.668], ["Pt", 3.293, 2.572, 6.225], ["Pt", 8.13, 7.039, 8.339], ["Pt", 7.612, 4.582, 10.417], ["Pt", 5.864, 6.467, 6.349], ["Al", 1.771, 7.019, 9.71], ["Al", 6.758, 2.418, 9.548], ["Pt", 4.255, 6.66, 10.105], ["Pt", 0.867, 2.476, 9.714], ["Pt", 7.982, 1.725, 7.451], ["Pt", 4.899, 4.06, 10.115], ["Al", 0.174, 5.998, 5.977], ["Al", 0.86, 2.963, 5.782], ["Al", 5.687, 1.959, 6.66], ["Al", 2.002, 1.307, 7.952], ["Pt", 2.258, 4.817, 4.94], ["Pt", 2.123, 4.718, 10.379], ["Al", 4.251, 7.479, 7.915], ["Al", 6.392, 7.736, 9.856], ["Al", 3.591, 6.776, 5.438]]}, "notes_on_the_results": {"doubts": ["An atom moved by 1.5 Å from the ideal cut, so this has partly rebuilt itself, and may no longer have the named faces or the crystal's packing.", "In r²SCAN, PBEsol, RPBE and PBEsol+SOC the conductance changes by over half within 0.1 eV of the chemical potential, so a small error in the levels would move it much."]}, "run_times": ["r²SCAN relaxation of a bulk crystal, in VASP, 2 runs (8 atoms): 48 to 188 s each on 16 vCPUs (AMD EPYC).", "r²SCAN bands of a bulk crystal, in VASP (8 atoms): 1,477 s on 32 vCPUs (AMD EPYC).", "PBEsol relaxation of a bulk crystal, in VASP, 2 runs (8 atoms): 23 to 57 s each on 16 vCPUs (AMD EPYC, Intel Xeon).", "PBEsol bands of a bulk crystal, in VASP (8 atoms): 867 s on 32 vCPUs (Intel Xeon).", "RPBE relaxation of a bulk crystal, in VASP, 2 runs (8 atoms): 16 to 48 s each on 16 vCPUs (Intel Xeon).", "RPBE bands of a bulk crystal, in VASP (8 atoms): 452 s on 32 vCPUs (AMD EPYC).", "PBEsol bands with spin–orbit coupling of a bulk crystal, in VASP (8 atoms): 1,218 s on 32 vCPUs (Intel Xeon).", "PBEsol relaxation of a wire, in VASP, which ended unfinished, 2 runs (26 atoms): 1,192 to 1,756 s each on 32 vCPUs (AMD EPYC, Intel Xeon).", "PBEsol relaxation of a wire, in VASP, 2 runs (26 atoms): 714 to 894 s each on 32 vCPUs (AMD EPYC).", "r²SCAN relaxation of a wire, in VASP, which ended unfinished, 3 runs (26 atoms): 3,355 to 3,677 s each on 32 vCPUs (AMD EPYC).", "r²SCAN relaxation of a wire, in VASP (26 atoms): 530 s on 32 vCPUs (AMD EPYC).", "r²SCAN single point of a wire, in VASP, 4 runs (26 atoms): 396 to 1,148 s each on 32 vCPUs (AMD EPYC, Intel Xeon).", "r²SCAN bands of a wire, in VASP (26 atoms): 1,473 s on 32 vCPUs (AMD EPYC).", "r²SCAN single point of a bulk crystal, in VASP (8 atoms): 289 s on 16 vCPUs (AMD EPYC).", "PBEsol bands of a wire, in VASP (26 atoms): 683 s on 32 vCPUs (AMD EPYC).", "PBEsol single point of a bulk crystal, in VASP (8 atoms): 93 s on 16 vCPUs (AMD EPYC).", "RPBE bands of a wire, in VASP (26 atoms): 1,364 s on 32 vCPUs (Intel Xeon).", "RPBE single point of a bulk crystal, in VASP (8 atoms): 99 s on 16 vCPUs (AMD EPYC).", "PBEsol bands with spin–orbit coupling of a wire, in VASP (26 atoms): 5,121 s on 32 vCPUs (AMD EPYC)."]}